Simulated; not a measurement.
{"formula": "Sr2Au5Al3", "space_group": "Ibam", "property": "plasma frequency and Fermi velocity", "method": {"name": "r²SCAN", "program": "The DFT code and BoltzTraP2 26.3.1", "known_error": "In our tests on 28 metals, its plasma frequencies missed the measured ones by 13% in the median and were mostly too high, most of all in the magnets Fe and FeSn, at 1.7 and 2.6 times the measured."}, "notes": ["BoltzTraP2 interpolated the bands from 1619 irreducible k-points. The sums over the Fermi surface are at 300 K, without spin–orbit coupling. The plasma frequency is Drude's, unscreened. All electrons are taken to have one mean free path λ, which isn't calculated. Correlations that make electrons heavier are left out."], "structure": {"cell": {"a": 10.651, "b": 12.663, "c": 6.397}, "sites": [["Sr", "8j", 0.2352, 0.1341, 0], ["Au", "4a", 0, 0, 0.25], ["Au", "8g", 0, 0.2667, 0.25], ["Au", "8j", 0.1597, 0.4004, 0], ["Al", "4b", 0.5, 0, 0.25], ["Al", "8j", 0.1054, 0.8666, 0]], "relaxed_in": "r²SCAN", "starting_structure": "a calculated one from the Alexandria database"}, "values": {"plasma_frequency_eV": 3.88, "rms_fermi_velocity_1e5_m_per_s": 5.79, "resistivity_times_mean_free_path_1e-16_ohm_m2": 20.5, "lowest_plasma_frequency_eV": 3.53, "highest_plasma_frequency_eV": 4.32, "resistivity_times_mean_free_path_along_best_axis_1e-16_ohm_m2": 16.4, "resistivity_times_mean_free_path_along_worst_axis_1e-16_ohm_m2": 23.8}, "ground_state": {"method": "r²SCAN", "program": "dft", "energy_above_hull_meV_per_atom": 48, "magnetic_order": "none"}, "notes_on_the_results": {"notes": ["The plasma frequency is 4.32 eV along c, 3.76 along a and 3.53 along b, with a root mean square of 3.88. On their own k-mesh, these sums have 0.37 states per eV and atom at the Fermi level.", "The resistivity times λ is 16.4 × 10⁻¹⁶ Ω m² along c, 23.1 along a and 23.8 along b, with a harmonic mean of 20.5."]}, "run_times": {"this_property": ["r²SCAN single point with band energies, 11 runs (20 atoms, 96 k-points): from 13 s (bands at 38 k-points) to 1.9 min (bands at 320 k-points) on 16 vCPUs, summing to 10 min.", "BoltzTraP2, band interpolation and Boltzmann transport, 5 runs (20 atoms, 9 bands): from 3 s (38 irreducible k-points) to 15 s (1,619 irreducible k-points) on 4 vCPUs (Intel Xeon), summing to 35 s.", "Together these used 2.7 vCPU-hours."]}}